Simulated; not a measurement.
{"formula": "Hg2O(NO3)", "space_group": "P2_1/c", "property": "dielectric response", "method": {"name": "r²SCAN perturbation theory for the field, and r²SCAN+rVV10 finite displacements for the vibrations, at 0 K", "program": "dft", "known_error": "In our tests against measurements, in r²SCAN, electronic permittivities of main-group and closed-shell compounds were typically 4% too high (65 crystals), and static ones under 20 were 4% off (85, mostly measured at room temperature)."}, "notes": ["The indices and the reflectance, at normal incidence, hold well below the gap and above the vibrations, and the polarisability is by Clausius and Mossotti's relation. A single permittivity is a mean over directions, and the single index and the reflectance follow from the mean electronic permittivity. The principal indices are listed lowest first, and the birefringence is their spread.", "Tensors have x along a and y in the plane of a and b, and a Born tensor is that of the atom at its site's listed position, with a row for each direction of the field. An element's sites are numbered in the structure's order.", "The listed frequencies are harmonic, at Γ and transverse, with each degenerate set given once. Stability away from Γ wasn't calculated.", "The values leave out spin–orbit coupling.", "The remaining notes are on the crystal's structure and ground state.", "The gap in r²SCAN+rVV10 is typically 20 to 30% too narrow, by our tests."], "values": {"static_permittivity": 9.77, "electronic_permittivity": 4.38, "ionic_permittivity": 5.39, "refractive_index": 2.09, "principal_refractive_indices": [1.909, 2.022, 2.325], "birefringence": 0.416, "reflectance_below_the_gap": 0.125, "electronic_polarisability_Å3_per_formula_unit": 13.0, "static_permittivity_tensor": [[11.5, 0, -1.37], [0, 10.0, 0], [-1.37, 0, 7.8]], "electronic_permittivity_tensor": [[5.06, 0, -0.7], [0, 4.09, 0], [-0.7, 0, 3.99]], "born_charges_e": [{"site": "Hg1", "mean": 2.14, "tensor": [[2.04, -0.6, -0.34], [-0.21, 2.72, 0.77], [-0.08, 0.82, 1.67]]}, {"site": "Hg2", "mean": 1.63, "tensor": [[2.12, 0, -0.44], [-0.04, 1.14, 0.13], [-0.7, -0.05, 1.65]]}, {"site": "N", "mean": 2.02, "tensor": [[2.82, 0.05, -0.12], [-0.22, 2.29, -1.81], [-0.02, -1.34, 0.95]]}, {"site": "O1", "mean": -1.97, "tensor": [[-2.22, 0.06, 0.67], [0.16, -1.88, -0.2], [0.79, -0.02, -1.81]]}, {"site": "O2", "mean": -1.22, "tensor": [[-1.8, 0.38, -0.06], [0.63, -1.31, 0.47], [-0.2, 0.48, -0.56]]}, {"site": "O3", "mean": -1.14, "tensor": [[-1.82, 0.46, 0.17], [0.47, -1.02, -0.47], [0.21, -0.39, -0.58]]}, {"site": "O4", "mean": -1.46, "tensor": [[-1.14, 0.03, 0.12], [0.13, -1.93, -0.9], [0, -0.46, -1.32]]}], "infrared_active_frequencies_cm-1": [32, 44, 44, 50, 54, 73, 74, 83, 89, 93, 96, 96, 104, 109, 122, 125, 136, 137, 153, 191, 194, 273, 334, 468, 491, 533, 568, 709, 710, 719, 720, 805, 807, 1064, 1064, 1285, 1304, 1383, 1393], "permittivity_that_each_adds": [0.0, 0.02, 0.24, 0.1, 0.02, 0.52, 0.25, 0.09, 0.29, 0.87, 0.82, 0.05, 0.57, 0.12, 0.04, 0.25, 0.05, 0.11, 0.06, 0.01, 0.06, 0.0, 0.22, 0.0, 0.14, 0.14, 0.13, 0.0, 0.0, 0.0, 0.0, 0.0, 0.0, 0.0, 0.0, 0.1, 0.03, 0.08, 0.0], "other_optical_frequencies_cm-1": [25, 36, 51, 55, 58, 64, 68, 71, 89, 92, 95, 95, 102, 114, 126, 130, 139, 142, 170, 176, 182, 196, 212, 213, 283, 340, 483, 503, 562, 569, 709, 710, 719, 719, 807, 809, 1064, 1064, 1301, 1321, 1381, 1387], "highest_polar_longitudinal_frequency_cm-1": 1417}, "structure": {"cell": {"a": 5.532, "b": 6.649, "c": 11.378, "beta": 101.06}, "sites": [["Hg", "4e", 0.0029, 0.1846, 0.2605], ["Hg", "4e", 0.3249, 0.5179, 0.5564], ["N", "4e", 0.4476, 0.0263, 0.6363], ["O", "4e", 0.0153, 0.5539, 0.6453], ["O", "4e", 0.2396, 0.1041, 0.6024], ["O", "4e", 0.3658, 0.5946, 0.8953], ["O", "4e", 0.4673, 0.6265, 0.2047]], "relaxed_in": "r²SCAN+rVV10", "starting_structure": "a calculated one from the Materials Project"}, "ground_state": {"method": "r²SCAN+rVV10", "program": "dft", "energy_above_hull_meV_per_atom": 0, "magnetic_order": "none"}, "notes_on_the_results": {"notes": ["Light that passes straight through the layers has indices of 2.022 and 2.293, which differ by 0.271.", "For a field straight across the layers the static permittivity is 7.98. Of the 5.39 that the ions add to the mean permittivity, 0.87 comes from the vibration at 93 cm⁻¹ (kinetic energy 60% O, 27% Hg and 13% N), 0.82 from that at 96 cm⁻¹ (57% O, 33% Hg and 10% N) and 0.57 from that at 104 cm⁻¹ (60% O, 27% Hg and 13% N). The lowest vibration that adds 0.1 or more is at 44 cm⁻¹ (94% Hg), and adds 0.24. The polar vibrations' mean frequency, weighted by what each adds and taken over inverse squares, is 91 cm⁻¹.", "The lowest optical vibration's kinetic energy is 91% Hg, and the highest one's 71% N and 29% O.", "The structure's symmetry forbids piezoelectricity."]}, "run_times": {"this_property": ["r²SCAN+rVV10 finite-difference Γ-point phonons with their ground state (28 atoms, 40 k-points): 8.4 min on 16 vCPUs (Intel Xeon).", "r²SCAN DFPT permittivity and Born charges with their ground state (28 atoms, 40 k-points, further k-points of its own for the field's response): 75 s on 16 vCPUs (AMD EPYC).", "Together these used 2.6 vCPU-hours."]}}